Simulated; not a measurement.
{"formula": "PtCuIn4", "space_group": "P4/mmm", "property": "plasma frequency and Fermi velocity", "method": {"name": "r²SCAN", "program": "The DFT code and BoltzTraP2 26.3.1", "known_error": "In our tests on 28 metals, its plasma frequencies missed the measured ones by 13% in the median and were mostly too high, most of all in the magnets Fe and FeSn, at 1.7 and 2.6 times the measured."}, "notes": ["BoltzTraP2 interpolated the bands from 168 irreducible k-points. The sums over the Fermi surface are at 300 K, without spin–orbit coupling. The plasma frequency is Drude's, unscreened. All electrons are taken to have one mean free path λ, which isn't calculated. Correlations that make electrons heavier are left out."], "values": {"plasma_frequency_eV": 7.18, "rms_fermi_velocity_1e5_m_per_s": 11.3, "resistivity_times_mean_free_path_1e-16_ohm_m2": 11.3, "lowest_plasma_frequency_eV": 6.76, "highest_plasma_frequency_eV": 7.38, "resistivity_times_mean_free_path_along_best_axis_1e-16_ohm_m2": 10.6, "resistivity_times_mean_free_path_along_worst_axis_1e-16_ohm_m2": 13.1}, "structure": {"cell": {"a": 4.495, "c": 6.35}, "sites": [["Pt", "1a", 0, 0, 0], ["Cu", "1d", 0.5, 0.5, 0.5], ["In", "4i", 0, 0.5, 0.2545]], "relaxed_in": "r²SCAN", "starting_structure": "a calculated one from the Alexandria database"}, "ground_state": {"method": "r²SCAN", "program": "dft", "energy_above_hull_meV_per_atom": 0, "magnetic_order": "none"}, "notes_on_the_results": {"notes": ["The plasma frequency is 7.38 eV in the ab plane and 6.76 along c, with a root mean square of 7.18. On their own k-mesh, these sums have 0.33 states per eV and atom at the Fermi level.", "The resistivity times λ is 10.6 × 10⁻¹⁶ Ω m² in the ab plane and 13.1 along c, with a harmonic mean of 11.3."]}, "run_times": {"this_property": ["r²SCAN single point with band energies, 2 runs (6 atoms, 360 k-points): 13 s (bands at 72 k-points) and 21 s (bands at 168 k-points) on 4 vCPUs (AMD EPYC).", "r²SCAN single point with band energies (6 atoms, 360 k-points, bands at 320 k-points): 9 s on 16 vCPUs (AMD EPYC).", "BoltzTraP2, band interpolation and Boltzmann transport, 2 runs (6 atoms): 12 s (5 bands, 168 irreducible k-points) and 18 s (7 bands, 72 irreducible k-points) on 4 vCPUs (Intel Xeon).", "Together these used 6.7 vCPU-minutes."]}}